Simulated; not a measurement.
{"formula": "Zr3SiO8", "space_group": "I-42m", "property": "Pockels effect", "method": {"name": "r²SCAN perturbation theory for χ⁽²⁾, the Raman tensors, the Born charges and the vibrations at Γ, in a clamped cell at 0 K and at low optical frequency", "program": "The DFT code, with our own scripts for combining those by Veithen, Gonze and Ghosez's formula", "known_error": "In our tests on ten bulk crystals with gaps over 1.5 eV in r²SCAN, a main entry was typically 16% from the measured one and 0.6 to 1.3 times it, but three or four times off against films of AlN and GaN, and other entries were rougher."}, "notes": ["r is in Voigt's notation, with x, y and z along a, b and c. Symmetry gives the entries that aren't listed, and all change sign in the inverted crystal.", "Each largest value is over all polarisations of the light and directions of the field. The field's sense, which isn't given, is the one that makes r positive, and its parts' signs follow that.", "A field E changes the refractive index n by −n³rE/2.", "The remaining notes are on the crystal's structure and ground state.", "The gap in r²SCAN is typically 20 to 30% too narrow, by our tests."], "structure": {"cell": {"a": 4.966, "c": 10.455}, "sites": [["Zr", "2a", 0, 0, 0], ["Zr", "4d", 0, 0.5, 0.25], ["Si", "2b", 0, 0, 0.5], ["O", "8i", 0.1893, 0.1893, 0.1613], ["O", "8i", 0.201, 0.201, 0.4161]], "relaxed_in": "r²SCAN", "starting_structure": "a calculated one from the Open Quantum Materials Database"}, "values": {"largest_r_pm_per_V": 3.08, "largest_n3r_pm_per_V": 30.2, "largest_n3r_over_the_permittivity_along_the_field_pm_per_V": 1.41, "of_the_largest_r": {"light_polarised": "at θ = 48° from z and φ = 45° from x", "field": "at θ = 71° from z and φ = 45° from x", "electrons_part_pm_per_V": 0.81, "ions_part_pm_per_V": 2.27, "clamped_permittivity_along_the_field": 22.8, "vibrations_that_give_most": [{"frequency_cm-1": 577, "part_pm_per_V": 1.11, "kinetic_energy": "85% on O and 10% on Si"}, {"frequency_cm-1": 137, "part_pm_per_V": 0.66, "kinetic_energy": "60% on Zr and 37% on O"}]}, "of_the_largest_n3r_over_the_permittivity": {"light_polarised": "at θ = 56° from z and φ = 45° from x", "field": "at θ = 43° from z and φ = 45° from x", "refractive_index": 2.15, "r_pm_per_V": 2.77, "electrons_part_pm_per_V": 0.81, "ions_part_pm_per_V": 1.96, "clamped_permittivity_along_the_field": 19.5, "vibrations_that_give_most": [{"frequency_cm-1": 577, "part_pm_per_V": 0.74, "kinetic_energy": "85% on O and 10% on Si"}, {"frequency_cm-1": 548, "part_pm_per_V": 0.55, "kinetic_energy": "80% on O and 17% on Si"}]}, "r_pm_per_V": {"r41": -2.92, "r63": -1.85}, "electrons_parts_pm_per_V": {"r41": -0.73, "r63": -0.69}, "ions_parts_pm_per_V": {"r41": -2.19, "r63": -1.16}, "refractive_indices_for_light_polarised": {"across c": 2.172, "along c": 2.102}}, "ground_state": {"method": "r²SCAN", "program": "dft", "energy_above_hull_meV_per_atom": 47, "magnetic_order": "none"}, "notes_on_the_results": {"notes": ["The electrons' response keeps r²SCAN's own gap, which is about 4.5 eV on its k-mesh, though a mesh can miss the band edges. The cell is clamped, as above its acoustic resonances, so the part that a piezoelectric strain adds is left out.", "The product n³r is largest for about the same light and field as r."]}, "run_times": {"this_property": ["r²SCAN DFPT Raman tensors and χ⁽²⁾ with their ground state (12 atoms, 4×4×4 k-mesh, further k-points of its own for the field's response): 15 s on 16 vCPUs (AMD EPYC).", "r²SCAN DFPT Γ-point phonons, permittivity and Born charges with their ground state (12 atoms, 75 k-points, further k-points of its own for the field's response): 13 s on 16 vCPUs (AMD EPYC).", "Together these used 7.5 vCPU-minutes."]}}